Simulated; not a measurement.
{"formula": "La4GeAs2S", "space_group": "P2/m", "property": "relaxed structure and formation energy", "method": {"name": "r²SCAN+rVV10", "program": "dft"}, "notes": ["A learned potential took the relaxation's first steps, and DFT finished it. No distortion of lower symmetry was looked for, except any that an order of spins or orbitals brings, so the crystal may be unstable against one.", "The hull is built from a list of measured and predicted phases of these elements, in the same method. Most of those were relaxed by a learned potential and then loosely by DFT, which in a few left the potential's cell as it was.", "The states at the Fermi level are averaged over about 0.1 eV.", "A label such as La1 counts that element's sites, in the structure's order.", "Our list of phases has no other structure of this formula, so none was compared."], "values": {"formation_energy_eV_per_atom": -1.784, "energy_above_hull_meV_per_atom": 20, "cohesive_energy_eV_per_atom": 5.56, "band_gap_eV": 0.0, "states_at_fermi_level_per_eV_per_atom": 0.13, "unenhanced_sommerfeld_coefficient_mJ_per_K2_per_mol_of_atoms": 0.3, "density_g_per_cm3": 5.85, "volume_Å3_per_atom": 28.75, "magnetic_order": "none", "dimensions_of_bonding": 3, "is_polar": false, "nearest_neighbours_Å": {"La–Ge": 3.05, "La–As": 3.06, "La–S": 3.06}, "neighbours": {"La1": "1 Ge at 3.05 Å, 3 As (2 at 3.06 and 1 at 3.07 Å) and 2 S at 3.07 Å", "La2": "1 S at 3.06 Å, 3 As (2 at 3.06 and 1 at 3.07 Å) and 2 Ge at 3.06 Å [LaSAs₃, with angles of 90 and 180°]", "Ge": "6 La (2 at 3.05 and 4 at 3.06 Å) [octahedron]", "As1": "6 La (4 at 3.06 and 2 at 3.07 Å)", "As2": "6 La (4 at 3.06 and 2 at 3.07 Å)", "S": "6 La (2 at 3.06 and 4 at 3.07 Å)"}, "lowest_mixture_of_other_formulas": [{"formula": "La6As5S", "space_group": "C2/m", "share_of_atoms": 0.6, "formation_energy_eV_per_atom": -1.968, "structure_is_from": "Alexandria"}, {"formula": "La2GeS", "space_group": "I4_1/amd", "share_of_atoms": 0.3, "formation_energy_eV_per_atom": -1.758, "structure_is_from": "Alexandria"}, {"formula": "LaGe", "space_group": "Cmcm", "share_of_atoms": 0.1, "formation_energy_eV_per_atom": -0.961, "structure_is_from": "the Materials Project"}], "energy_above_that_mixture_meV_per_atom": 20}, "structure": {"cell": {"a": 7.498, "b": 4.328, "c": 7.513, "beta": 109.38}, "sites": [["La", "2m", 0.248, 0, 0.7499], ["La", "2n", 0.2506, 0.5, 0.2495], ["Ge", "1a", 0, 0, 0], ["As", "1f", 0, 0.5, 0.5], ["As", "1g", 0.5, 0, 0.5], ["S", "1e", 0.5, 0.5, 0]], "relaxed_in": "r²SCAN+rVV10", "before_relaxation": {"source": "a calculated one from the Alexandria database", "space_group": "P2/m", "cell": {"a": 7.517, "b": 4.338, "c": 7.53, "beta": 109.4}, "sites": [["La", "2m", 0.2489, 0, 0.7503], ["La", "2n", 0.2513, 0.5, 0.2497], ["Ge", "1a", 0, 0, 0], ["As", "1f", 0, 0.5, 0.5], ["As", "1g", 0.5, 0, 0.5], ["S", "1e", 0.5, 0.5, 0]]}}, "notes_on_the_results": {"notes": ["Through its 3 As and 2 S, La1 shares edges with 8 La, and corners with 9 La (La–As/S–La 90 to 180°). Through its 3 As and 1 S, La2 shares edges with 5 La, and corners with 10 La (La–As/S–La 90 to 180°). That count leaves out Ge.", "The formation energy is relative to double hcp La, diamond Ge, grey As and orthorhombic S₈.", "No lower state came from starting with parallel or opposed spins.", "It has no gap, as the valence and conduction bands overlap, by at least 0.60 eV."], "on_the_method": {"known_error": "On compounds with a large volume per atom in our tests, it missed measured formation enthalpies by 0.06 eV per atom and volumes by 1.7% on average. Its competing phases and elements may have used any of our builds. Put on one zero, their energies agreed within 0.13 meV per atom in nine of ten, but about one magnetic run in fifty ended in another state."}}, "run_times": {"relaxation_and_ground_state": ["The learned potential PET-MAD, first guess at the structure, which DFT may not use (8 atoms): 10 s on 4 vCPUs (AMD EPYC).", "r²SCAN+rVV10 single point, 2 runs (8 atoms): 16 s (48 k-points, spin-polarised) and 16 s (128 k-points, light settings) on 4 vCPUs (AMD EPYC).", "r²SCAN+rVV10 single point, 8 runs: from 8 s (8 atoms, 128 k-points, spin-polarised, light settings) to 14 s (8 atoms, 384 k-points) on 16 vCPUs (AMD EPYC), summing to 86 s.", "r²SCAN+rVV10 relaxation (8 atoms, 168 k-points, 4 steps): 14 s on 16 vCPUs (AMD EPYC).", "r²SCAN+rVV10 single point with band energies, 3 runs (8 atoms, 224 k-points): from 8 s (bands at 10 k-points) to 15 s (bands at 297 k-points) on 16 vCPUs (AMD EPYC), summing to 32 s.", "Together these used 38 vCPU-minutes."]}}